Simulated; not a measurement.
{"formula": "AgBi3O6", "space_group": "P2/m", "property": "lattice thermal conductivity", "of": {"temperature_K": 300}, "method": {"name": "harmonic phonons by finite displacements in r²SCAN", "program": "Our DFT code for the forces and phonopy 4.13 for the interpolation, with our own scripts for the force constants and sums", "known_error": "In our tests of r²SCAN, 11 of 136 crystals with a measured structure had an imaginary mode, and in 7 crystals whose lowest mode was at 20i to 73i cm⁻¹, VASP's lay within 9 cm⁻¹ of it."}, "notes": ["Wavevectors q are in the reciprocal axes of the conventional cell.", "The vibrations are calculated without spin–orbit coupling, which can shift them with such heavy atoms.", "The remaining notes are on the crystal's structure and ground state.", "r²SCAN puts Cu's and Ag's filled d levels too high, so such a compound's gap is typically 0.8 to 1.5 eV too narrow, and can close."], "caution": "Some of these results are doubtful; see the notes after them.", "structure": {"cell": {"a": 3.955, "b": 5.677, "c": 6.953, "beta": 101.26}, "sites": [["Ag", "1a", 0, 0, 0], ["Bi", "1c", 0, 0, 0.5], ["Bi", "2n", 0.3827, 0.5, 0.2371], ["O", "2l", 0.5, 0.2672, 0.5], ["O", "4o", 0.0799, 0.243, 0.8051]], "relaxed_in": "r²SCAN", "starting_structure": "a calculated one, made by putting other elements into a structure from the Materials Project or the Crystallography Open Database and relaxing it with the learned potential PET-OMat"}, "values": {"conductivity_W_per_m_K": null}, "ground_state": {"method": "r²SCAN", "program": "our DFT code", "energy_above_hull_meV_per_atom": 49, "magnetic_order": "none"}, "notes_on_the_results": {"notes": ["No conductivity was calculated, since the Boltzmann equation needs every phonon to be real.", "There are imaginary modes at 4 of the 8 wavevectors that were calculated. The lowest calculated mode is 88i cm⁻¹ at q = (1/2, 0, 0). It has 45% of its kinetic energy on Bi and 45% on O. O moves furthest. So the crystal would distort at 0 K, unless zero-point motion prevents it. Heat can make such a structure stable, which harmonic phonons can't show.", "The remaining notes are on the crystal's structure and ground state.", "The crystal's relaxation began in space group P-1 with 10 atoms in the primitive cell, and ended within 0.03 Å of the higher symmetry of space group P2/m.", "Another structure of this formula, one from Alexandria in space group P2_1/c, lies 11 meV per atom below the crystal."]}, "run_times": {"this_property": ["Our DFT code, r²SCAN single point (10 atoms, 384 k-points): 28 s on 4 vCPUs (AMD EPYC).", "Our DFT code, r²SCAN single point, 85 runs: from 14 s (10 atoms, 384 k-points) to 55 s (20 atoms, 192 k-points) on 16 vCPUs, summing to 42 min.", "Our DFT code, r²SCAN DFPT permittivity and Born charges with their ground state (10 atoms, 144 k-points, further k-points of its own for the field's response): 29 s on 16 vCPUs (AMD EPYC).", "phonopy, phonon spectrum and thermal properties from given force constants (10 atoms): 3 s on 4 vCPUs (AMD EPYC).", "phonopy, phonon density of states from given force constants (10 atoms): 2 s on 4 vCPUs (AMD EPYC).", "Together these used 11 vCPU-hours."]}}